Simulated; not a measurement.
{"formula": "Si3N4", "space_group": "P6_3/m", "property": "point defect", "of": {"defect": "S on N's site", "site": ["N", "2c", "1/3", "2/3", 0.25]}, "method": {"name": "DD-RSH-CAM supercell at one k-point, with the atoms relaxed from where r²SCAN left them after a search in PBEsol, and corrected for its size, with r²SCAN's changes of energy in a larger supercell of 168 atoms", "program": "VASP 6.6.1, with our DFT code for the band gap and the permittivities, and pydefect 0.10.1 for the correction", "known_error": "Seventeen donors' levels were 0.19 eV from measured ones on average, but the six deeper than 0.1 eV were 0.4 off and the worst 1.7; those tests had no larger supercell and no relaxation in the hybrid."}, "notes": ["Only the nearest neighbours are listed, so longer bonds may be left out. An element's sites are numbered in the order in which the structure lists them.", "The remaining notes are on the crystal's structure and ground state.", "The gap in r²SCAN is typically 20 to 30% too narrow, by our tests."], "structure": {"cell": {"a": 7.606, "c": 2.906}, "sites": [["Si", "6h", 0.1755, 0.4061, 0.25], ["N", "2c", "1/3", "2/3", 0.25], ["N", "6h", 0.3303, 0.2991, 0.25]], "relaxed_in": "r²SCAN", "starting_structure": "a measured one from the Crystallography Open Database"}, "values": {"host_band_gap_eV": 6.92, "stable_charges": [1, -1], "transition_levels": [{"charges": "+1/-1", "above_valence_band_eV": 4.7, "below_conduction_band_eV": 2.22}]}, "ground_state": {"method": "r²SCAN", "program": "our DFT code", "energy_above_hull_meV_per_atom": 0, "magnetic_order": "none"}, "notes_on_the_results": {"notes": ["Charges from +1 to −1 were calculated, in a supercell of 84 atoms whose images lie 9.6 Å apart. There, at one mean-value k-point, away from Γ, VASP relaxed 27 defect structures with PBEsol, and then, with r²SCAN, the best at each charge that the defect held. A relaxation stops, often at its first step in the second functional, once it is predicted to gain under 4 meV more in the first or 8 meV in the second, and that gain is counted. One that runs out of steps may have up to 50 meV left. The size correction (after Kumagai and Oba) uses a static permittivity of 7.7. Each of two sites of N had its own search through the charges. The numbers here are for the site N1, on which the defect costs least in r²SCAN, to within 0.05 eV, at a charge of −1.", "VASP then relaxed the perfect cell and three of the defect's structures in DD-RSH-CAM, on the same lattice. The perfect cell's atoms moved by up to 0.01 Å, which gained 0.00 eV, and the defect's structures were given the same moves beforehand. The valence-band top is the perfect cell's highest level, moved by r²SCAN's step from its k-point to the true top. The gap of 6.92 eV is DD-RSH-CAM's by our DFT code on r²SCAN's structure, plus the 0.01 eV by which relaxing widened it at the cell's k-point. DD-RSH-CAM's share of exact exchange falls from 100% at short range to 25% at long range, which is the inverse of the crystal's electronic permittivity, and is half way between at 0.3 Å.", "With r²SCAN, VASP also relaxed the states that are stable or nearly so in a larger supercell, of 168 atoms whose images lie 13.2 Å apart, and corrected them likewise. That changed their energies by +0.02 eV at +1, +0.03 eV at 0 and +0.05 eV at −1. DD-RSH-CAM wasn't run in that cell, and its energies at those charges are given the same changes.", "As the Fermi level rises through the gap, the defect's charge goes from +1 to −1. (+1/−1) lies 4.70 eV above the valence-band top and 2.22 eV below the conduction-band bottom. It takes more than one electron at once (negative U), and there the charge 0 lies 0.22 eV higher.", "Counting from the valence-band top, the study from r²SCAN's energies, in HSE06's gap of 5.8 eV, has (+1/−1) at 3.95 eV. That puts (+1/−1) 1.82 eV below HSE06's conduction-band bottom.", "At a charge of +1, it has 3 Si at 2.10 Å, where N had 3 Si at 1.73 Å. At a charge of −1, it has 2 Si at 2.04 Å, where N had 3 Si at 1.73 Å, and one Si atom has moved 1.6 Å away from the defect's site.", "The defect's own relaxation in DD-RSH-CAM gained 0.01 eV at +1, 0.02 eV at 0 and 0.01 eV at −1.", "The following capture's numbers are only for information, and aren't settled, since one of its two states isn't counted as stable. At a charge of −1 the defect can capture a hole from the valence-band top, which frees 4.48 eV. The atoms then move, by 9.2 amu^½ Å in mass-weighted distance, and give 1.19 eV to phonons, so the emission peaks at 3.29 eV. Of that relaxation, 0.19 eV is the correction for the cell's size, mostly for the ions' polarisation beyond it. The motion and its forces are only those within the cell. By the forces that set off that motion, the phonons' mean energy is 74 meV, and so the Huang–Rhys factor is 16. That makes the band 0.70 eV wide at half its height in the cold, and 0.74 eV at 300 K. The two states' parabolas cross 2.3 eV up, which is the classical barrier to capture without light. Any error in DD-RSH-CAM's gap passes into these energies. This capture is at the level (0/−1), 4.48 eV above the valence-band top and 2.44 eV below the conduction-band bottom. That isn't among the levels above, since the state at a charge of 0 misses being stable by 0.22 eV where it comes nearest. In that state, with one unpaired electron and 55% of the atoms' spin on one Si, it has 2 Si at 2.05 Å, where N had 3 Si at 1.73 Å, and one Si atom has moved 1.2 Å away from the defect's site.", "The levels on the other site are only for information, and are from r²SCAN's energies in the first supercell, counted from HSE06's valence-band top. On N2 it costs 0.26 eV more in mid-gap, and has (+1/−1) at 4.22 eV; (−1/−2) at 4.30 eV; (−2/−3) at 4.62 eV."]}, "run_times": {"this_property": ["Our DFT code, r²SCAN DFPT permittivity and Born charges with their ground state (14 atoms, 72 k-points, 72-point k-mesh for the density and further k-points of its own for the field's response): 6 s on 16 vCPUs (Intel Xeon).", "Our DFT code, RPA@r²SCAN dielectric matrix at one q-point with its ground state (14 atoms, 3 k-points, 1,307 empty bands, 150 eV screening cutoff): 10 s on 16 vCPUs (AMD EPYC).", "Our DFT code, DD-RSH-CAM single point (14 atoms, 63 k-points): 14 s on 16 vCPUs (AMD EPYC).", "Our DFT code, DD-RSH-CAM's screened stand-in single point with band energies (14 atoms, 63 k-points, bands at 6 k-points): 41 s on 16 vCPUs (AMD EPYC).", "Our DFT code, r²SCAN single point (14 atoms, 72 k-points): 5 s on 4 vCPUs (AMD EPYC).", "Our DFT code, HSE06 single point with band energies (14 atoms, 63 k-points, bands at 6 k-points): 34 s on 16 vCPUs (AMD EPYC).", "Our DFT code, r²SCAN single point with band energies (14 atoms, 160 k-points, bands at 4 k-points): 6 s on 4 vCPUs (AMD EPYC).", "Our DFT code, r²SCAN DFPT Γ-point phonons, permittivity and Born charges with their ground state (14 atoms, 72 k-points, 72-point k-mesh for the density and further k-points of its own for the field's response): 18 s on 16 vCPUs (AMD EPYC).", "pydefect, finite-size charge corrections, 32 runs: 2 to 3 s each on 4 vCPUs, summing to 65 s.", "Its runs, timed or not, include those on the perfect crystal, and the semilocal search for the defect's structures."]}}